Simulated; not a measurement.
{"step": "Si• + H₂ → Si–H + H", "site": "a dangling bond on Si, backed by three O", "place": "4.6 Å into the amorphous SiO₂ from interface 1, the Si face, (0001), of 4H-SiC under SiO₂", "stack": "SiO₂ on the polar faces of 4H-SiC", "series": ["a molecule that passivates one dangling bond and frees an H atom (at H189, a dangling bond on Si, backed by three O) in a stack of SiO₂ on the polar faces of 4H-SiC, by the molecule", "the step X• + H₂ → X–H + H (X is the site's own atom), at the dangling bonds in a stack of SiO₂ on the polar faces of 4H-SiC"], "model": "The clean cell has 282 atoms and is 11.1 × 11.1 Å in the plane. It repeats 15 Å of 4H-SiC and 11 Å of amorphous SiO₂, with no vacuum. In the plane the 4H-SiC has r²SCAN's lattice constant (a = 3.078 Å). The film is one small, fully bonded network of about 2.2 g/cm³, which stands in for the glass. Interface 1 has 11 Si–O bonds to the film, with one C adatom on three Si. Interface 2 has eight C–Si and three C–O bonds to the film. The cell is one of 48 networks that were annealed by switching bonds under a model of springs, with eight H atoms on chosen sorts of site. The learned potential PET-MAD relaxed the lowest, and r²SCAN chose among eight for a low energy, a clean gap, a small field in the channel and a usual density. The cell was aged until 47 anneals and pushes with PET-MAD proposed nothing that r²SCAN put 0.01 eV lower. r²SCAN then relaxed its atoms and its period. A real interface has many local structures, and this is only one.", "method": "Plane-wave PAW DFT in our DFT code, with waves that fade out about a cutoff of 510 eV and end at 561, the one k-point (¼, ¼, ¼) and 0.01 eV of Gaussian smearing. A model of springs sketched routes for this step, with its possible partners and the sides from which they meet. PET-MAD and another learned potential followed those, and proposed 3 routes. The meta-GGA r²SCAN took a single point at each one's top, and relaxed the ends of each, with all atoms free in a fixed lattice. It ran a climbing-image nudged elastic band of five inner images on 2 of them, and the one with about the lowest top is given, with a preference for the named bonds and for low ends. The screened hybrid HSE06 then relaxed that route's ends and band again. The values in the double range-separated hybrid HISS and the long-range corrected hybrid LC-ωPBE are single points on HSE06's structures. The values in r²SCAN+rVV10 and the GGA RPBE are single points on r²SCAN's structures. The periodic images of each stage's fitted dipole are removed by this study's own model of layered dielectrics. Every functional's start, top and end were solved with a search for lower electronic states. This is one step at one site of one model, and another mechanism can be lower. The energies have no vibrations, tunnelling or temperature.", "known_errors": "Against 10 measured activation energies of H₂'s reaction with dangling bonds and of the H's loss, with zero-point terms, HSE06 was 0.35 eV off on average (16% of their size). That missed our marks, but beat predicting no change between like cases. The others' mean misses were: HISS 0.36 eV (17%), r²SCAN 0.39 eV (18%). At the Si and Ge of a channel, its barriers counted from H₂ in the gas were on average 0.33 eV too low (21%), and its energies to free an H atom 0.48 eV too high (18%). Some of the measured barriers count from H₂ dissolved in the oxide, which could move that first error by 0.1 eV (6%) either way. Those are all in Si, SiGe, SiC or SiO₂, and no other material's, passivant's or step's energy was checked. In 162 cases drawn at random, a wider search from another seed found a top over 0.1 eV lower in r²SCAN for 11, by up to 1.05 eV (65% of its barrier). In 124 cases, VASP's r²SCAN barrier on the same structures differed by 0.01 eV on average (0.9%). A site alone was relaxed once from the clean stack's structure, with no search for lower forms. ", "conventions": "The reaction energy is the end's less the start's. Each is this route's own local minimum, with the reactants or the products side by side, and their lowest form can lie well under it. Atoms keep their numbers in the clean stack, but for added ones and the site's own H, which follow those, and z runs across the layers. Each near atom is given in one periodic image, so a bond may cross the cell's edge. An IAO charge is an atom's charge in our DFT code's intrinsic atomic orbitals.", "bonds_in_HSE06": {"broken": ["H283–H284"], "formed": ["Si188–H283"]}, "barrier_eV": {"HSE06": 0.46, "HISS": 0.48, "LC-ωPBE": 0.52, "r²SCAN": 0.45, "r²SCAN+rVV10": 0.45, "RPBE": 0.57}, "reverse_barrier_eV": {"HSE06": 0.16, "HISS": 0.26, "LC-ωPBE": 0.28, "r²SCAN": 0.09, "r²SCAN+rVV10": 0.1, "RPBE": 0.05}, "reaction_energy_eV": {"HSE06": 0.3, "HISS": 0.22, "LC-ωPBE": 0.25, "r²SCAN": 0.36, "r²SCAN+rVV10": 0.35, "RPBE": 0.51}, "eV over the neutral dangling bond alone and H₂ in the gas": {"start": {"HSE06": 0.04, "HISS": 0.02, "LC-ωPBE": 0.06, "r²SCAN": -0.01, "r²SCAN+rVV10": -0.1, "RPBE": 0.15}, "top": {"HSE06": 0.5, "HISS": 0.5, "LC-ωPBE": 0.58, "r²SCAN": 0.44, "r²SCAN+rVV10": 0.35, "RPBE": 0.72}, "end": {"HSE06": 0.33, "HISS": 0.24, "LC-ωPBE": 0.3, "r²SCAN": 0.35, "r²SCAN+rVV10": 0.25, "RPBE": 0.66}}, "eV over the neutral passivated site alone and a free H atom": {"start": {"HSE06": -0.25, "HISS": -0.19, "LC-ωPBE": -0.2, "r²SCAN": -0.42, "r²SCAN+rVV10": -0.49, "RPBE": -0.38}, "top": {"HSE06": 0.21, "HISS": 0.29, "LC-ωPBE": 0.33, "r²SCAN": 0.03, "r²SCAN+rVV10": -0.04, "RPBE": 0.19}, "end": {"HSE06": 0.05, "HISS": 0.03, "LC-ωPBE": 0.05, "r²SCAN": -0.07, "r²SCAN+rVV10": -0.14, "RPBE": 0.13}}, "reaction_energy_between_the_separated_parts_eV": {"HSE06": 0.29, "HISS": 0.21, "LC-ωPBE": 0.25, "r²SCAN": 0.41, "r²SCAN+rVV10": 0.39, "RPBE": 0.53}, "agreement_of_the_functionals": {"spread_of_the_barrier": "0.12 eV, or 26% of HSE06's barrier", "all_give_the_reaction_energy_one_sign": true}, "paths": {"HSE06": {"distance_along_it_angstrom": [0.0, 0.64, 1.47, 1.94, 2.57, 3.29, 4.01], "uncorrected_energy_eV": [0.0, 0.01, 0.08, 0.18, 0.46, 0.33, 0.3], "lengths_angstrom": {"Si188–H283": [3.01, 2.97, 2.52, 2.2, 1.58, 1.46, 1.46], "H283–H284": [0.75, 0.75, 0.75, 0.77, 1.13, 1.98, 2.36]}}, "r²SCAN": {"distance_along_it_angstrom": [0.0, 0.6, 1.33, 1.95, 2.47, 3.13, 3.75], "uncorrected_energy_eV": [0.0, 0.02, 0.08, 0.21, 0.45, 0.38, 0.36], "lengths_angstrom": {"Si188–H283": [3.04, 2.93, 2.52, 2.11, 1.59, 1.47, 1.46], "H283–H284": [0.74, 0.75, 0.75, 0.77, 1.12, 1.86, 2.39]}}}, "hydrogen's_vibrations_in_r²SCAN": {"moving_atoms_with_all_others_held": ["H283", "H284"], "harmonic_modes_per_cm": {"start": [126, 187, 203, 246, 274, 4366], "top": ["938i", 165, 377, 918, 950, 1178], "end": [103, 193, 254, 817, 850, 2291], "H₂ in the gas": [4437]}, "zero_point_energy_to_add_eV": {"barrier": {"H": -0.112, "D": -0.08}, "top_over_H₂_in_the_gas": {"H": -0.05, "D": -0.04}, "reverse_barrier": {"H": -0.057, "D": -0.04}, "reaction_energy": {"H": -0.055, "D": -0.039}}}, "rates": {"about": "Estimates as (kT/h) exp(−barrier/kT), with any zero-point term above, and with no entropy or tunnelling. They are for atoms that already lie as at that end, so the supply of a reactant isn't in them. A barrier under 0.15 eV has none, nor has a path with no top between its ends, or an end that is held or that lies over a dip. The isotope ratio is from the harmonic partition functions of the modes above. An error of 0.1 eV is a factor of 18 at 125 °C, and of 6 at 400 °C.", "forward at 125 °C": {"log10_per_second": {"HSE06": 8.5, "HISS": 8.3, "LC-ωPBE": 7.8, "r²SCAN": 8.6, "r²SCAN+rVV10": 8.6, "RPBE": 7.1}, "spread_in_decades": 1.5, "rate_over_that_with_D_for_every_moving_H": 4.9}, "forward at 400 °C": {"log10_per_second": {"HSE06": 10.5, "HISS": 10.4, "LC-ωPBE": 10.1, "r²SCAN": 10.6, "r²SCAN+rVV10": 10.6, "RPBE": 9.7}, "spread_in_decades": 0.9, "rate_over_that_with_D_for_every_moving_H": 3.0}, "reverse at 125 °C": {"log10_per_second": {"HISS": 10.3, "LC-ωPBE": 10.1}, "spread_in_decades": 0.2, "rate_over_that_with_D_for_every_moving_H": 2.2}, "reverse at 400 °C": {"log10_per_second": {"HISS": 11.6, "LC-ωPBE": 11.5}, "spread_in_decades": 0.1, "rate_over_that_with_D_for_every_moving_H": 1.8}}, "electrons_in_HSE06": {"gap of 4H-SiC, eV": 3.13, "start": {"iao_charges": {"H283": -0.01, "H284": 0.0, "Si188": 1.38}, "hirshfeld_spins": {"Si188": 0.66}, "localised orbitals over the valence edge of 4H-SiC": [{"eV": 0.35, "spin": "up", "filling": 1.0, "largest_shares": {"Si188": 0.57, "O274": 0.09}}, {"eV": 3.79, "spin": "down", "filling": 0.0, "largest_shares": {"Si188": 0.49, "H283": 0.08}}]}, "top": {"iao_charges": {"H283": -0.13, "H284": -0.03, "Si188": 1.54}, "hirshfeld_spins": {"H284": 0.53, "Si188": 0.21, "H283": 0.09}, "localised orbitals over the valence edge of 4H-SiC": [{"eV": 0.58, "spin": "up", "filling": 1.0, "largest_shares": {"H284": 0.49, "H283": 0.19, "Si188": 0.15}}, {"eV": 4.13, "spin": "down", "filling": 0.0, "largest_shares": {"H284": 0.24, "Si188": 0.07, "H283": 0.06}}]}, "end": {"iao_charges": {"H283": -0.16, "H284": 0.01, "Si188": 1.55}, "hirshfeld_spins": {"H284": 0.84}}}, "ends_in_HSE06": {"start": [{"atom": "H283", "bonds_angstrom": {"H284": 0.745}}, {"atom": "H284", "bonds_angstrom": {"H283": 0.745}}, {"atom": "Si188", "bonds_angstrom": {"O274": 1.617, "O276": 1.626, "O224": 1.67}, "bond_angles_degrees": [104.2, 106.8, 108.1]}], "end": [{"atom": "H283", "bonds_angstrom": {"Si188": 1.459}}, {"atom": "H284", "bonds_angstrom": {}}, {"atom": "Si188", "bonds_angstrom": {"H283": 1.459, "O274": 1.61, "O276": 1.619, "O224": 1.659}, "bond_angles_degrees": [105.1, 107.3, 108.2, 110.3, 112.6, 113.0]}]}, "near_atoms_in_HSE06_angstrom": {"start": {"H284": [0.1, 0.58, 1.22], "H283": [0.2, 0.03, 0.73], "Si188": [1.68, -1.72, -1.22], "O259": [-1.75, -2.1, 0.43], "O254": [0.69, 2.83, -0.47], "O235": [0.34, 1.43, -2.65], "O245": [2.59, 1.31, -1.4], "Si218": [1.39, 2.31, -1.81], "O231": [-3.13, -0.07, 1.32], "O276": [3.02, -1.53, -0.31], "Si212": [-2.53, -1.52, 1.73], "O274": [1.31, -3.28, -1.05], "O275": [-1.66, -1.27, 3.07], "O248": [-0.3, -2.17, -3.04], "O224": [2.1, -1.49, -2.82], "O249": [0.89, -0.77, 3.89], "O228": [-0.25, 1.43, 3.85], "O252": [0.33, 3.92, 1.77], "Si205": [1.0, -1.85, -3.94], "Si196": [1.13, 0.75, 4.4], "Si199": [0.36, -4.54, -1.31], "Si203": [4.5, -1.69, -0.96], "O244": [4.52, -2.98, -1.93]}, "top, those over 0.1 Å from the start": {"H284": [0.0, 0.0, 0.0], "H283": [0.61, -0.72, -0.61]}, "end, those over 0.1 Å from the start": {"H284": [0.0, 0.52, 1.09], "H283": [0.64, -0.82, -0.74]}}, "other_routes_in_r²SCAN": ["It came to the given one's energies again."], "run_times": ["r²SCAN relaxation in our DFT code (282 atoms): 48 s on 16 vCPUs (AMD EPYC).", "r²SCAN single point with a search for lower states in our DFT code, 5 runs (281 to 283 atoms): 100 to 136 s each on 16 vCPUs (AMD EPYC).", "sketches of the reaction's routes from a model of springs: 3 s on 2 vCPUs (AMD EPYC).", "searches for saddles and their ends with a learned potential, and not DFT (283 atoms): 53 s on one shared H100.", "r²SCAN single point in our DFT code, 3 runs (283 atoms): 49 to 70 s each on 16 vCPUs (AMD EPYC).", "r²SCAN relaxation of a reaction's end in our DFT code, 7 runs (281 to 283 atoms): 83 to 301 s each on 16 vCPUs (AMD EPYC).", "search of the reaction's routes with the learned potential PET-MAD (283 atoms): 1,683 s on 16 vCPUs (AMD EPYC).", "r²SCAN elastic band in our DFT code, 2 runs (283 atoms): 1,293 to 2,522 s each on 16 vCPUs (AMD EPYC).", "HSE06 relaxation in our DFT code (282 atoms): 221 s on 16 vCPUs (AMD EPYC).", "HSE06 single point with a search for lower states in our DFT code, 4 runs (281 to 283 atoms): 29 to 37 s each on one H200.", "HSE06 relaxation of a reaction's end in our DFT code, 3 runs (281 to 283 atoms): 16 to 27 s each on one H200.", "HSE06 elastic band in our DFT code (283 atoms): 180 s on one H200.", "HSE06 single point with a search for lower states in our DFT code (283 atoms): 40 s on one H100.", "HISS single point with a search for lower states in our DFT code, 4 runs (281 to 283 atoms): 45 to 56 s each on one H200.", "HISS single point with a search for lower states in our DFT code (283 atoms): 46 s on one H100.", "RPBE single point with a search for lower states in our DFT code, 5 runs (281 to 283 atoms): 92 to 105 s each on 16 vCPUs (AMD EPYC).", "r²SCAN+rVV10 single point with a search for lower states in our DFT code, 5 runs (281 to 283 atoms): 80 to 157 s each on 16 vCPUs (AMD EPYC).", "LC-ωPBE single point with a search for lower states in our DFT code, 5 runs (281 to 283 atoms): 62 to 80 s each on one H200.", "r²SCAN displacements of hydrogen in our DFT code, 3 runs (283 atoms): 414 to 470 s each on 16 vCPUs (AMD EPYC)."]}